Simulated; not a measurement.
{"formula": "Sr3AlO", "space_group": "Pm-3m", "property": "electric field gradients and quadrupole couplings", "method": {"name": "r²SCAN+rVV10", "program": "dft", "known_error": "In our tests on 74 crystals, none a known magnet or with a U, 83 quadrupole couplings lay typically 10% from the measured ones, but small ones can be far off, and in four salts with nearly degenerate d orbitals Fe's Mössbauer splittings were mostly 1.6 to 3 times too large."}, "notes": ["The gradients are for atoms at rest. Vzz is the tensor's principal value of largest size. A coupling is the size of eQVzz/h, for the isotope's tabulated quadrupole moment Q (Stone, IAEA, INDC(NDS)-0833, 2021).", "The remaining notes are on the crystal's structure and ground state.", "r²SCAN+rVV10 can give a metal moments that are too large, or that the real one lacks, and can choose the wrong order."], "caution": "Some of these results are doubtful; see the notes after them.", "values": {"sites": {"Sr": {"Vzz_1e21_V_per_m2": -8.51, "asymmetry": 0.0, "Vzz_axis": "along ⟨100⟩ (towards a neighbouring O)", "isotope": "87Sr", "quadrupole_coupling_size_MHz": 62.7, "highest_NQR_line_MHz": 10.5}, "Al": {"Vzz_1e21_V_per_m2": 1.17, "asymmetry": 0.0, "isotope": "27Al", "quadrupole_coupling_size_MHz": 4.15, "highest_NQR_line_MHz": 1.25}, "O": {"Vzz_1e21_V_per_m2": -0.79, "asymmetry": 0.0, "isotope": "17O", "quadrupole_coupling_size_MHz": 0.488, "highest_NQR_line_MHz": 0.146}}}, "structure": {"cell": {"a": 5.149}, "sites": [["Sr", "3c", 0, 0.5, 0.5], ["Al", "1a", 0, 0, 0], ["O", "1b", 0.5, 0.5, 0.5]], "relaxed_in": "r²SCAN+rVV10", "starting_structure": "a calculated one from the Alexandria database"}, "ground_state": {"method": "r²SCAN+rVV10", "program": "dft", "energy_above_hull_meV_per_atom": 14, "magnetic_order": "antiferromagnetic"}, "notes_on_the_results": {"notes": ["Among the atoms of Sr, Vzz lies along 3 different directions.", "At Al and O, a coarser mesh of k-points may change the gradient by up to a quarter, or by 0.04 × 10²¹ V/m² where it is small.", "The gradients are those of the magnetic state, whose order, uneven filling of the orbitals or slight distortion can give a site a gradient or an asymmetry that the structure's symmetry forbids. Where it makes a site's atoms differ, the largest is given. Vzz runs from −8.51 to −6.05 at Sr. An NQR line leaves out the hyperfine field of that order, which would split it.", "The remaining notes are on the crystal's structure and ground state.", "In its magnetic order, a distortion strains the crystal by up to 1.5% and shifts atoms by up to 0.01 Å, which is averaged out in the structure that is given."]}, "run_times": {"this_property": ["r²SCAN+rVV10 single point with electric field gradients, 2 runs (20 atoms, spin-polarised): 34 s (196 k-points) and 61 s (392 k-points) on 16 vCPUs (AMD EPYC)."]}}